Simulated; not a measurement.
{"formula": "Mn(SO4)F", "space_group": "P-1", "property": "Bader charges", "method": {"name": "r²SCAN+U (U = 1.7 eV on Mn), with Bader's analysis of the density", "program": "our DFT code", "known_error": "In our tests on over 100 crystals, our DFT code's and VASP's mean charges of an element differed by 0.01 e in the median, and by about 0.3 e at most, in perchlorates, where our DFT code's match a calculation with all the electrons."}, "notes": ["Sites are numbered by element in the order of the structure's list, and are given only where an element's atoms differ by 0.05 e or more.", "A Bader charge is not an oxidation state: in a salt it's usually smaller, and in an alloy it also counts how the atoms share the space.", "Our own script averages the atoms' charges, and gives any maximum of the density on a bond between two like atoms of a non-metal or metalloid to those atoms.", "The remaining notes are on the crystal's structure and ground state.", "In our tests on oxides, the gap in r²SCAN with a U missed measured ones by 0.5 eV on average, and was about as often too wide as too narrow.", "r²SCAN+U can choose the wrong magnetic order, or give one to a crystal that really has none."], "caution": "The crystal's structure or ground state is in some doubt; see the notes after the results.", "values": {"mean_charges_e": {"Mn": 2.01, "S": 4.12, "O": -1.36, "F": -0.7}, "charges_of_unlike_sites_e": {"O1": -1.4, "O2": -1.36, "O3": -1.35, "O4": -1.31}, "mean_basin_volumes_Å3": {"Mn": 7.8, "S": 3.4, "O": 15.0, "F": 14.3}}, "structure": {"cell": {"a": 5.035, "b": 5.305, "c": 7.36, "alpha": 110.17, "beta": 109.55, "gamma": 92.02}, "sites": [["Mn", "1a", 0, 0, 0], ["Mn", "1h", 0.5, 0.5, 0.5], ["S", "2i", 0.1357, 0.4305, 0.7559], ["O", "2i", 0.1595, 0.2888, 0.8954], ["O", "2i", 0.1511, 0.6536, 0.4141], ["O", "2i", 0.2023, 0.73, 0.8685], ["O", "2i", 0.354, 0.3525, 0.6594], ["F", "2i", 0.3161, 0.1382, 0.2426]], "relaxed_in": "r²SCAN+U (U = 1.7 eV on Mn)", "starting_structure": "a guess, made by putting other elements into another crystal's structure, and relaxing or resizing it with learned potentials"}, "ground_state": {"method": "r²SCAN+U", "program": "our DFT code", "energy_above_hull_meV_per_atom": 0, "magnetic_order": "ferromagnetic"}, "notes_on_the_results": {"notes": ["The remaining notes are on the crystal's structure and ground state.", "The crystal's relaxation moved far from the starting structure."]}, "run_times": {"this_property": ["Our DFT code, r²SCAN+U single point with Bader charges (14 atoms, 384 k-points, spin-polarised): 55 s on 16 vCPUs (AMD EPYC)."]}}